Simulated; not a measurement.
{"formula": "Sr12Cu5In", "space_group": "Immm", "property": "electric field gradients and quadrupole couplings", "method": {"name": "r²SCAN", "program": "dft", "known_error": "In our tests on 74 crystals, 83 quadrupole couplings of various elements lay typically 10% from the measured ones, and within 25% four times in five, though small ones can be far off."}, "notes": ["The gradients are for atoms at rest. Vzz is the tensor's principal value of largest size. A coupling is the size of eQVzz/h, for the isotope's tabulated quadrupole moment Q (Stone, IAEA, INDC(NDS)-0833, 2021). A site's number counts its element's sites in the structure's order.", "Spin–orbit coupling is left out, which can move the gradients at and beside In. In our tests it moved some heavy elements' by next to nothing, and Bi's in Bi₂Se₃ by over half."], "caution": "Some of these results are doubtful; see the notes after them.", "structure": {"cell": {"a": 10.622, "b": 10.842, "c": 11.357}, "sites": [["Sr", "8l", 0, 0.1866, 0.22], ["Sr", "8m", 0.3031, 0, 0.3255], ["Sr", "8n", 0.2966, 0.1861, 0], ["Cu", "2a", 0, 0, 0], ["Cu", "4g", 0, 0.3857, 0], ["Cu", "4j", 0.5, 0, 0.1071], ["In", "2c", 0.5, 0.5, 0]], "relaxed_in": "r²SCAN", "starting_structure": "a guess, made by putting other elements into a known structure and scaling its cell"}, "values": {"sites": {"Sr1": {"Vzz_1e21_V_per_m2": -2.85, "asymmetry": 0.62, "isotope": "87Sr", "quadrupole_coupling_size_MHz": 21.0, "highest_NQR_line_MHz": 3.39}, "Sr2": {"Vzz_1e21_V_per_m2": 2.46, "asymmetry": 1.0, "isotope": "87Sr", "quadrupole_coupling_size_MHz": 18.1, "highest_NQR_line_MHz": 2.76}, "Sr3": {"Vzz_1e21_V_per_m2": -1.59, "asymmetry": 0.57, "isotope": "87Sr", "quadrupole_coupling_size_MHz": 11.7, "highest_NQR_line_MHz": 1.9}, "Cu1": {"Vzz_1e21_V_per_m2": -4.18, "asymmetry": 0.23, "Vzz_axis": "along a", "isotope": "63Cu", "quadrupole_coupling_size_MHz": 22.2, "highest_NQR_line_MHz": 11.2}, "Cu2": {"Vzz_1e21_V_per_m2": -2.87, "asymmetry": 0.78, "Vzz_axis": "along b (towards a neighbouring Cu)", "isotope": "63Cu", "quadrupole_coupling_size_MHz": 15.3, "highest_NQR_line_MHz": 8.36}, "Cu3": {"Vzz_1e21_V_per_m2": 2.97, "asymmetry": 0.26, "Vzz_axis": "along a", "isotope": "63Cu", "quadrupole_coupling_size_MHz": 15.8, "highest_NQR_line_MHz": 7.98}, "In": {"Vzz_1e21_V_per_m2": 3.39, "asymmetry": 0.39, "isotope": "115In", "quadrupole_coupling_size_MHz": 63.3, "highest_NQR_line_MHz": 10.4}}}, "ground_state": {"method": "r²SCAN", "program": "dft", "energy_above_hull_meV_per_atom": 77, "magnetic_order": "none"}, "notes_on_the_results": {"notes": ["By Löwdin's projections, Cu1's d orbitals hold 9.80 electrons, and dxy + dx²−y² − (dxz + dyz)/2 − dz² is −0.01, with z along the axis of Vzz; Cu2's d orbitals hold 9.79 electrons, and dxy + dx²−y² − (dxz + dyz)/2 − dz² is 0.00, with z along the axis of Vzz; Cu3's d orbitals hold 9.79 electrons, and dxy + dx²−y² − (dxz + dyz)/2 − dz² is 0.00, with z along the axis of Vzz. These counts move charge from anions to cations, so they compare only between sites with like neighbours, and to about 0.03 electron. A positive imbalance makes Vzz more positive, but uneven p orbitals, which aren't counted, often outweigh it.", "At Sr1, Sr2, Sr3 and In, a coarser mesh of k-points may change the gradient by up to a quarter, or by 0.04 × 10²¹ V/m² where it is small.", "Where the asymmetry is near 1, Vzz's sign and axis say little.", "The remaining notes are on the crystal's structure and ground state.", "The crystal's relaxation moved far from the starting structure."]}, "run_times": {"this_property": ["r²SCAN single point with electric field gradients, 2 runs (18 atoms): 26 s (288 k-points) and 47 s (192 k-points) on 16 vCPUs.", "r²SCAN single point (18 atoms, 192 k-points): 26 s on 16 vCPUs (AMD EPYC).", "Together these used 26 vCPU-minutes."]}}